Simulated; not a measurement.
{"formula": "Sr3Cu3Zn2", "space_group": "Cmcm", "property": "optical response and colour of a metal", "method": {"name": "r²SCAN", "program": "dft", "known_error": "In our tests on 21 metals, its reflectance near 633 nm missed the measured one by 4 percentage points in the median, but by 19 to 28 in copper, TiN and AuAl₂, and in an earlier test by 38 in VN."}, "notes": ["The spectrum is that of independent particles, without local fields or spin–orbit coupling. The free electrons' damping isn't calculated, but taken as 0.1 eV. The transitions between bands are smeared by 0.1 eV, and their lifetimes, which would smooth peaks and dips, are left out.", "A reflectance is a flat surface's at normal incidence, and the colour is that of its mirror reflection in daylight. They and ε are means over polarisations. The film is free-standing and has that mean ε, and the sunlight is AM1.5G. The sphere is far smaller than the wavelength, and a value for a range is a mean over photon energy.", "r²SCAN puts the filled d bands of Cu too high, so any transitions from them begin too low, in a true metal by some tenths of an eV.", "The lowest plasmon is taken as the first energy at which ε₁ rises through zero with an ε₂ under 2, or under 5 if that zero is sharp. The strongest peak of energy loss can lie far higher."], "structure": {"cell": {"a": 4.388, "b": 11.374, "c": 15.931}, "sites": [["Sr", "4c", 0, 0.0691, 0.25], ["Sr", "8f", 0, 0.3624, 0.0925], ["Cu", "4c", 0, 0.7657, 0.25], ["Cu", "8f", 0, 0.079, 0.0526], ["Zn", "8f", 0, 0.3484, 0.6132]], "relaxed_in": "r²SCAN", "starting_structure": "a calculated one from the Alexandria database"}, "values": {"unscreened_plasma_energy_of_free_electrons_eV": 3.24, "least_unscreened_plasma_energy_over_polarisations_eV": 2.33, "polarisation_of_plasmon_and_onset": "along a", "lowest_plasmon_eV": 5.76, "interband_onset_eV": null, "reflectance_percent": {"450 nm": 57, "550 nm": 66, "633 nm": 68, "650 nm": 69}, "permittivity_at_633_nm": {"ε1": -9.7, "ε2": 9.8}, "interband_ε2": {"0.5 eV": 97, "0.75 eV": 62, "1 eV": 34, "1.25 eV": 22, "1.5 eV": 16, "2 eV": 9.4, "3 eV": 5.3, "5 eV": 2.0}, "plasmonic_quality_−ε1/ε2_at_633_nm": 0.99, "colour_CIELAB": {"L*": 84, "a*": -1, "b*": 6, "C*": 6}, "sunlight_absorbed_by_an_opaque_piece_percent": 30, "daylight_through_a_10_nm_film_percent": 41, "width_of_hyperbolic_range_eV": 0.0, "absorption_of_a_small_sphere_in_water_um2_per_um3": {"400 to 700 nm": 34, "700 to 1350 nm": 4.8}, "mean_interband_ε2_from_800_to_2500_nm": 42}, "ground_state": {"method": "r²SCAN", "program": "dft", "energy_above_hull_meV_per_atom": 50, "magnetic_order": "none"}, "notes_on_the_results": {"notes": ["The free electrons' plasma energy is 3.24 eV (3.7 along a, 2.3 along b and 3.5 along c). The plasmon is given for light polarised along a, where the crystal conducts best. With the transitions between bands, the lowest plasmon lies at 5.76 eV, where that polarisation's ε₁ rises through zero and ε₂, with the free electrons' part, is 2.0. By axis, the lowest plasmons are: 5.76 eV along a, 7.60 eV (a zero at 5.24 eV is too damped) along b and 6.33 eV along c.", "For light polarised along a, the ε₂ of the transitions between bands is already over 1 at 0.3 eV, the lowest energy that is looked at, so no onset is given. A clear window, in which it stays under 1 just above the plasmon, is looked for only where the plasmon lies under 5 eV.", "At 633 nm, by axis, ε is −14 + 8.1i along a, −7.3 + 13i along b and −8.3 + 8.4i along c. Depending on the polarisation, it reflects 78% along a, 61% along b and 66% along c, a contrast of 17 points.", "Between 0.5 and 5 eV, a small sphere of it in water absorbs with its most prominent peak at 4.53 eV, where its cross-section for each volume is 141 μm² per μm³ and ε is −2.4 + 2.1i for the polarisation that absorbs most. The sphere's plasmon needs ε₁ near −3.5 and a small ε₂.", "From 6.34 eV to 6.60 eV, ε₁ is negative for one polarisation and positive for another, and that is the widest of several such stretches. But to count as hyperbolic it has to be larger in size than ε₂ in both, and no such range is 0.05 eV wide. Within that stretch it comes nearest at 6.48 eV, where ε is −0.20 + 2.1i along a, −0.11 + 2.5i along b and 0.12 + 2.0i along c."]}, "run_times": {"this_property": ["r²SCAN single point with independent-particle optics (16 atoms, 160 k-points, 40-point k-mesh for the optics, 253 bands, k·p interpolation between the k-points): 42 s on 16 vCPUs (AMD EPYC)."]}}